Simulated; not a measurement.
{"formula": "YSc(BO3)2", "space_group": "R-3", "property": "phonon spectrum", "method": {"name": "harmonic phonons by finite displacements in r²SCAN", "program": "The DFT code for the forces and phonopy 4.13 for the interpolation, with our own scripts for the force constants and sums", "known_error": "In our tests of r²SCAN on insulators without moments, the highest optical frequency at Γ, without any longitudinal shift, was typically 1.3% from the measured one (91 crystals) and the entropy at 298 K 1.2% (62), with nine in ten within about 6 and 4%, but one soft polar mode was 30% too low."}, "notes": ["The force constants are from frozen waves at 8 distinct wavevectors, on a superlattice that is at least 15 Å across.", "The LO–TO splitting is from Born charges and ε∞ found by perturbation theory with r²SCAN.", "The optical frequencies at Γ are without the shift of the longitudinal modes.", "The sums over the modes are given whether or not the crystal survives to each temperature, and leave out anharmonicity and thermal expansion.", "An instability between the calculated wavevectors could be missed, as could a weak one to a uniform strain.", "The Debye temperature is that of a Debye spectrum with the same mean frequency, and can lie far from the usual one, which rests on the sound waves.", "The dispersion's lines are in the reciprocal axes of the conventional cell, and run from Γ up to the wave that doubles the primitive cell. A point with * is interpolated, which is least sure for the lowest branches, and can make a real mode imaginary. At ζ = 0 the longitudinal modes have their shift for that direction.", "Wavevectors q are in the reciprocal axes of the conventional cell.", "The remaining notes are on the crystal's structure and ground state.", "The gap in r²SCAN is typically 20 to 30% too narrow, by our tests."], "values": {"has_imaginary_modes": false, "highest_frequency_cm-1": 1380, "optical_frequencies_at_gamma_cm-1": [135, 135, 175, 222, 222, 243, 243, 276, 312, 331, 331, 356, 379, 379, 460, 622, 622, 630, 630, 720, 751, 937, 941, 1217, 1217, 1241, 1241], "highest_longitudinal_frequency_at_gamma_cm-1": 1380, "frequencies_at_zone_boundary_cm-1": {"q = (0, 1/2, 1)": [61, 108, 132, 152, 173, 201, 221, 225, 262, 263, 286, 314, 351, 353, 360, 383, 391, 409, 596, 615, 625, 656, 732, 735, 943, 943, 1243, 1247, 1257, 1346], "q = (0, 0, 3/2)": [109, 109, 127, 127, 190, 201, 201, 201, 249, 258, 258, 299, 342, 342, 365, 365, 456, 474, 625, 625, 627, 627, 769, 784, 938, 941, 1228, 1228, 1230, 1230], "q = (1/2, 0, 1/2)": [113, 119, 146, 158, 178, 192, 229, 249, 253, 258, 264, 290, 344, 346, 369, 372, 403, 405, 602, 606, 641, 648, 733, 733, 941, 942, 1241, 1248, 1296, 1324]}, "dispersion_cm-1": {"(ζ, 0, 0)": {"ζ = 0": [0, 0, 0, 135, 157, 175, 222, 222, 243, 248, 276, 312, 331, 356, 379, 379, 460, 473, 622, 630, 630, 634, 720, 751, 937, 941, 1217, 1241, 1241, 1380], "ζ = 3/4": [80, 98, 126, 151, 173, 209, 213, 231, 238, 256, 282, 304, 347, 349, 363, 371, 423, 435, 611, 618, 634, 639, 744, 751, 940, 941, 1234, 1239, 1268, 1290], "ζ = 3/2": [61, 108, 132, 152, 173, 201, 221, 225, 262, 263, 286, 314, 351, 353, 360, 383, 391, 409, 596, 615, 625, 656, 732, 735, 943, 943, 1243, 1247, 1257, 1346]}, "(ζ, ζ, 0)": {"ζ = 0": [0, 0, 0, 135, 157, 175, 222, 222, 243, 248, 276, 312, 331, 356, 379, 379, 460, 473, 622, 630, 630, 634, 720, 751, 937, 941, 1217, 1241, 1241, 1380], "ζ = 1/3*": [99, 117, 144, 151, 175, 195, 232, 242, 261, 275, 284, 291, 347, 349, 356, 368, 391, 403, 605, 612, 636, 639, 732, 732, 942, 943, 1244, 1250, 1293, 1326], "ζ = 1/2": [61, 108, 132, 152, 173, 201, 221, 225, 262, 263, 286, 314, 351, 353, 360, 383, 391, 409, 596, 615, 625, 656, 732, 735, 943, 943, 1243, 1247, 1257, 1346]}, "(0, 0, ζ)": {"ζ = 0": [0, 0, 0, 135, 135, 217, 222, 222, 243, 243, 276, 322, 331, 331, 379, 379, 460, 476, 622, 622, 630, 630, 751, 799, 938, 941, 1217, 1217, 1241, 1241], "ζ = 3/4*": [64, 64, 109, 137, 137, 209, 209, 227, 253, 253, 261, 310, 334, 334, 374, 374, 458, 475, 623, 623, 630, 630, 758, 793, 938, 940, 1220, 1220, 1238, 1238], "ζ = 3/2": [109, 109, 127, 127, 190, 201, 201, 201, 249, 258, 258, 299, 342, 342, 365, 365, 456, 474, 625, 625, 627, 627, 769, 784, 938, 941, 1228, 1228, 1230, 1230]}}, "density_of_states": {"bin_width_cm-1": 100, "percent_of_modes": [3, 15, 20, 16, 5, 0, 13, 7, 0, 7, 0, 0, 10, 3]}, "mean_frequency_cm-1": 520, "mean_frequency_by_element_cm-1": {"Y": 169, "Sc": 278, "B": 895, "O": 493}, "debye_temperature_of_the_mean_frequency_K": 997, "widest_gap_cm-1": 273, "branch_groups": [{"branches": 12, "range_cm-1": [0, 322], "kinetic_energy_percent": {"O": 54, "Y": 23, "Sc": 17}}, {"branches": 6, "range_cm-1": [330, 476], "kinetic_energy_percent": {"O": 71, "Sc": 15, "B": 10}}, {"branches": 4, "range_cm-1": [596, 656], "kinetic_energy_percent": {"O": 91}}, {"branches": 2, "range_cm-1": [720, 799], "kinetic_energy_percent": {"B": 72, "O": 28}}, {"branches": 2, "range_cm-1": [937, 944], "kinetic_energy_percent": {"O": 99}}, {"branches": 4, "range_cm-1": [1217, 1380], "kinetic_energy_percent": {"B": 74, "O": 26}}], "zero_point_energy_meV_per_atom": 96.6, "vibrational_free_energy_meV_per_atom": {"50 K": 97, "100 K": 96, "200 K": 89, "298 K": 76, "600 K": 7, "1000 K": -136}, "vibrational_entropy_J_per_K_mol_atoms": {"50 K": 0.7, "100 K": 3.3, "200 K": 9.6, "298 K": 15.2, "600 K": 28.3, "1000 K": 39.8}, "isochoric_heat_capacity_J_per_K_mol_atoms": {"50 K": 1.9, "100 K": 6.1, "200 K": 12.2, "298 K": 15.9, "600 K": 21.2, "1000 K": 23.4}, "isochoric_specific_heat_at_298_K_J_per_g_K": 0.633, "mean_on_site_force_constant_N_per_m": {"Y": 202, "Sc": 245, "B": 614, "O": 319}, "rms_displacement_along_one_axis_at_298_K_Å": {"Y": 0.074, "Sc": 0.069, "B": 0.073, "O": 0.085}, "rms_displacement_along_one_axis_at_0_K_Å": {"Y": 0.038, "Sc": 0.041, "B": 0.052, "O": 0.057}, "rms_displacement_by_axis_at_298_K_Å": {"Y": {"c": 0.069, "perpendicular to c": 0.077}, "Sc": {"c": 0.07, "perpendicular to c": 0.068}, "B": {"c": 0.079, "perpendicular to c": 0.069}, "O": {"c": 0.096, "perpendicular to c": 0.079}}}, "structure": {"cell": {"a": 4.869, "c": 15.94}, "sites": [["Y", "3a", 0, 0, 0], ["Sc", "3b", 0, 0, 0.5], ["B", "6c", 0, 0, 0.245], ["O", "18f", 0.0194, 0.292, 0.2463]], "relaxed_in": "r²SCAN", "starting_structure": "a calculated one from the Materials Project"}, "ground_state": {"method": "r²SCAN", "program": "dft", "energy_above_hull_meV_per_atom": 11, "magnetic_order": "none"}, "notes_on_the_results": {"notes": ["The zone's boundary is listed only where a wave doubles the cell. The softest mode there has 55% of its kinetic energy on Y, 25% on O and 17% on Sc, and moves the atoms mostly perpendicular to c. Y moves furthest."]}, "run_times": {"this_property": ["r²SCAN single point, 51 runs: from 8 s (10 atoms, 128 k-points) to 28 s (20 atoms, 64 k-points) on 4 vCPUs (AMD EPYC), summing to 18 min.", "r²SCAN single point, 60 runs (40 atoms, 32 k-points): 10 to 19 s each on 16 vCPUs (AMD EPYC), summing to 15 min.", "r²SCAN DFPT permittivity and Born charges with their ground state (10 atoms, 98 k-points, further k-points of its own for the field's response): 10 s on 4 vCPUs (AMD EPYC 9R45).", "phonopy, phonon spectrum and thermal properties from given force constants (10 atoms): 7 s on 4 vCPUs (AMD EPYC).", "phonopy, phonon density of states from given force constants (10 atoms): 4 s on 4 vCPUs (AMD EPYC).", "phonopy, phonon dispersion from given force constants (10 atoms): 1 s on 4 vCPUs (AMD EPYC).", "Together these used 5.3 vCPU-hours."]}}